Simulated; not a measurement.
{"series": "Ti adatoms on faces of Al", "what_changes": "the face", "about": "These values are gathered from the members' own records, and the series may have further members that aren't given here. A pair of members is compared in the methods that have both. The methods disagree on it if two put it in opposite orders, each by more than any stated margin, and it's otherwise too close to tell if one is within that margin. Signs are counted likewise. A percentage is null where the mean size is within the margin. Agreement between methods doesn't show that they're right.", "quantities": [{"quantity": "barrier for hopping, in the easiest direction, in eV", "methods_and_checks": ["Plane-wave PAW in the DFT code. Sites and paths were searched on a learned potential that was corrected to each member's first method, and were converged in every semilocal one, while any hybrid's values are single points. A barrier for hopping is the highest saddle on the lowest route that was found from the adatom's lowest site to a copy of it, less that site's energy. On flat faces, mostly of metals, r²SCAN+rVV10's barriers have a median error of 26% against 87 measurements, which misses our mark of 20%."], "members": [{"member": "Al(100)", "note": "Its own record lists a doubt.", "r²SCAN+rVV10": 0.805, "PBEsol": 0.794, "RPBE": 0.788}, {"member": "Al(111)", "r²SCAN+rVV10": 0.139, "PBEsol": 0.14, "RPBE": 0.151}], "agreement": {"margin": 0.02, "all methods": {"on_each_member's_sign": {"agree": 2, "disagree": 0}, "on_each_pair's_order": {"agree": 1, "disagree": 0}}, "PBEsol against r²SCAN+rVV10": {"on_each_member's_sign": {"agree": 2, "disagree": 0}, "on_each_pair's_order": {"agree": 1, "disagree": 0}, "mean_difference": -0.005, "mean_absolute_difference_as_percent_of_the_mean_size": 1.3, "mean_absolute_difference_in_changes_between_members_as_percent_of_their_mean_size": 1.8}, "RPBE against r²SCAN+rVV10": {"on_each_member's_sign": {"agree": 2, "disagree": 0}, "on_each_pair's_order": {"agree": 1, "disagree": 0}, "mean_difference": -0.0025, "mean_absolute_difference_as_percent_of_the_mean_size": 3.1, "mean_absolute_difference_in_changes_between_members_as_percent_of_their_mean_size": 4.4}}}, {"quantity": "barrier for exchange with a surface atom, in eV", "methods_and_checks": ["Plane-wave PAW in the DFT code. Sites and paths were searched on a learned potential that was corrected to each member's first method, and were converged in every semilocal one, while any hybrid's values are single points. In an exchange the adatom takes a surface atom's place, and that atom becomes the adatom. On flat faces, mostly of metals, r²SCAN+rVV10's barriers have a median error of 26% against 87 measurements, which misses our mark of 20%."], "members": [{"member": "Al(100)", "note": "Its own record lists a doubt.", "r²SCAN+rVV10": 0.424, "PBEsol": 0.194, "RPBE": 0.176}, {"member": "Al(110)", "note": "Its own record lists a doubt, and the adatom is only metastable on the surface. A rearranged structure has an adsorption energy of -5.25 eV in r²SCAN+rVV10.", "r²SCAN+rVV10": 0.184, "PBEsol": 0.075, "RPBE": 0.129}], "agreement": {"margin": 0.02, "all methods": {"on_each_member's_sign": {"agree": 2, "disagree": 0}, "on_each_pair's_order": {"agree": 1, "disagree": 0}}, "PBEsol against r²SCAN+rVV10": {"on_each_member's_sign": {"agree": 2, "disagree": 0}, "on_each_pair's_order": {"agree": 1, "disagree": 0}, "mean_difference": -0.169, "mean_absolute_difference_as_percent_of_the_mean_size": 55.8, "mean_absolute_difference_in_changes_between_members_as_percent_of_their_mean_size": 50.4}, "RPBE against r²SCAN+rVV10": {"on_each_member's_sign": {"agree": 2, "disagree": 0}, "on_each_pair's_order": {"agree": 1, "disagree": 0}, "mean_difference": -0.151, "mean_absolute_difference_as_percent_of_the_mean_size": 49.8, "mean_absolute_difference_in_changes_between_members_as_percent_of_their_mean_size": 80.4}}}, {"quantity": "adsorption energy, in eV", "methods_and_checks": ["Plane-wave PAW in the DFT code. Sites and paths were searched on a learned potential that was corrected to each member's first method, and were converged in every semilocal one, while any hybrid's values are single points. An adsorption energy is from the clean slab and the free atom, and is negative where the atom binds. Against 26 measured adsorption energies of metal atoms, nearly all on metals, r²SCAN+rVV10's median error is 26% (0.53 eV; always guessing the measured median gives 15%), and it binds too strongly in 21. That misses our mark of 10%."], "members": [{"member": "Al(100)", "note": "Its own record lists a doubt.", "r²SCAN+rVV10": -3.483, "PBEsol": -4.397, "RPBE": -3.639}, {"member": "Al(110)", "note": "Its own record lists a doubt, and the adatom is only metastable on the surface. A rearranged structure has an adsorption energy of -5.25 eV in r²SCAN+rVV10.", "r²SCAN+rVV10": -4.088, "PBEsol": -4.943, "RPBE": -4.129}, {"member": "Al(111)", "r²SCAN+rVV10": -2.951, "PBEsol": -3.709, "RPBE": -2.966}], "agreement": {"margin": 0.02, "all methods": {"on_each_member's_sign": {"agree": 3, "disagree": 0}, "on_each_pair's_order": {"agree": 3, "disagree": 0}}, "PBEsol against r²SCAN+rVV10": {"on_each_member's_sign": {"agree": 3, "disagree": 0}, "on_each_pair's_order": {"agree": 3, "disagree": 0}, "mean_difference": -0.842, "mean_absolute_difference_as_percent_of_the_mean_size": 24.0, "mean_absolute_difference_in_changes_between_members_as_percent_of_their_mean_size": 13.7}, "RPBE against r²SCAN+rVV10": {"on_each_member's_sign": {"agree": 3, "disagree": 0}, "on_each_pair's_order": {"agree": 3, "disagree": 0}, "mean_difference": -0.0707, "mean_absolute_difference_as_percent_of_the_mean_size": 2.0, "mean_absolute_difference_in_changes_between_members_as_percent_of_their_mean_size": 12.4}}}]}